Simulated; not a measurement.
{"material": "amorphous Si₇₀P₂₀Al₅Ge₅ oxide", "family": "silicate glasses and oxynitrides", "design": {"base": "Si", "second": "Ge", "second_percent": 5, "third": "Al", "third_percent": 5, "fourth": "P", "fourth_percent": 20, "nitrogen": 0}, "nominal_atomic_percent": {"Al": 1.63, "Ge": 1.63, "O": 67.48, "P": 6.5, "Si": 22.76}, "method": "The learned potential PET-MAD-S 1.6 cooled 6 melts of about 100 atoms (starting temperature 4200 to 4500 K) at 93 to 99 K/ps, with its pressure corrected to DFT's, to 45% of their starting temperature, and then to 300 K in a few ps. r²SCAN+rVV10 then relaxed each glass's atoms and volume at 0 K. Springs kept the hot anions from pairing. So fast a quench leaves more disorder than a real glass has, and the composition may really crystallise or unmix. VASP then calculated the cells in r²SCAN+rVV10 at one k-point, without spin. A cell counts as relaxed if no force is over 0.15 eV/Å. A learned potential proposes how the ions follow a strain or a field, and directions in which it slides are pinned. That can leave one cell's modulus a fifth too high. The moduli are Voigt's averages, an upper bound. Neighbours are counted within 1.32 times the cation's usual distance to its three nearest anions, and their means are over the cations. The mean bond length averages each kind of bond's median. The formation energy is from the elements' crystals and molecules, whose runs had their own cutoff and k-meshes, with no correction. The electrons' responses are plain r²SCAN's. The spectrum is of independent electrons on a finer mesh, with the empty bands raised by HSE06's shift. Tauc's line is fitted where α is 30,000 to 200,000 per cm, and no gap is given where it ends well below the cells' lowest transitions. The index is at 633 nm, from ε∞ in a finite field, with that spectrum's dispersion.", "check_against_measurements": {"summary": "Against measurements on dense films and bulk glasses of oxides and oxynitrides, this method's mean error, and its root-mean-square error in a change, were: density 1% low and 5% (45 cases); Young's modulus 18% low and 21% (29 cases); index 1% high and 3% (34 cases); dielectric constant κ 3% low and 37% (76 cases); Tauc gap 13% low and 23% (31 cases, and 1 with no value). Over amorphous materials of all sorts, they were 1% high and 2% for 50 bond lengths, and 1% high and 13% for 53 coordination numbers. No formation energy or thermal conductivity was compared.", "properties": {"density": {"bar": "met", "least_change_taken_as_resolved": "12%"}, "Young's modulus": {"bar": "missed, with an error in a change of 21% (23% among films), against a bar of 11% and 64% for predicting no change", "least_change_taken_as_resolved": "26%"}, "refractive index": {"bar": "missed, with an error in a change of 4.1% among films, against a bar of 3.5% and 19% for predicting no change", "least_change_taken_as_resolved": "7%"}, "dielectric constant κ": {"bar": "missed, with an error in a change of 37% (45% among films), against a bar of 15% and 90% for predicting no change", "least_change_taken_as_resolved": "57%"}, "Tauc gap": {"bar": "missed, with an error in a change of 23%, against a bar of 9% and 39% for predicting no change", "least_change_taken_as_resolved": "26%"}, "mean bond length": {"bar": "missed, with an error in a change of 2.7% among films, against a bar of 2% and 22% for predicting no change", "least_change_taken_as_resolved": "4%"}, "mean coordination number": {"bar": "missed, with an error in a change of 13% (15% among films), against a bar of 10% and 69% for predicting no change", "least_change_taken_as_resolved": "17%"}}}, "density_g_per_cm3": {"mean": 2.371, "standard_error": 0.052, "cells": 6}, "youngs_modulus_gpa": {"mean": 62.214, "standard_error": 2.39, "cells": 6}, "refractive_index": {"mean": 1.493, "standard_error": 0.014, "cells": 4}, "static_dielectric_constant": {"mean": 4.234, "standard_error": 0.149, "cells": 4}, "tauc_gap_ev": {"mean": 6.742, "standard_error": 0.267, "cells": 4}, "mean_coordination": {"mean": 4.01, "standard_error": 0.01, "cells": 6}, "mean_bond_length_angstrom": {"mean": 1.617, "standard_error": 0.001, "cells": 6}, "formation_energy_ev_per_atom": {"mean": -2.764, "standard_error": 0.012, "cells": 6}, "reuss_lower_bound_on_youngs_modulus_gpa": 56.054, "neighbours": {"Al": {"O": {"number": 4.0, "median_distance_angstrom": 1.735}}, "Ge": {"O": {"number": 4.0, "median_distance_angstrom": 1.738}}, "O": {"Al": {"number": 0.089, "median_distance_angstrom": 1.735}, "Ge": {"number": 0.099, "median_distance_angstrom": 1.738}, "P": {"number": 0.387, "median_distance_angstrom": 1.553}, "Si": {"number": 1.355, "median_distance_angstrom": 1.619}}, "P": {"O": {"number": 4.0, "median_distance_angstrom": 1.553}}, "Si": {"O": {"number": 4.015, "median_distance_angstrom": 1.619}}}, "spectrum": {"note": "Near and below the gap it includes the defect states that so fast a quench leaves.", "photon_energy_ev": [5.7, 6.2, 6.7, 7.2, 7.7, 8.2, 8.7, 9.2, 9.7], "epsilon_2": [0.011, 0.016, 0.034, 0.075, 0.126, 0.186, 0.287, 0.423, 0.6]}, "notes_on_the_results": {"remarks": ["HSE06's highest filled and lowest empty levels at Γ, which may be a defect's, lie 6.18, 6.02, 4.62, 4.16 eV apart in the cells. It puts the six levels on each side of the gap 1.20 eV further apart, on average, than r²SCAN does.", "Tauc's line is fitted to the cells' mean r²SCAN spectrum of independent electrons, raised by that much, where α is 30,000 to 200,000 cm⁻¹. α first reaches 10,000 cm⁻¹ at 6.85 eV and 100,000 cm⁻¹ at 9.05 eV.", "The cells' own indices are 1.498, 1.456, 1.525, 1.492, and those cells' mean density is 2.409 g/cm³."]}, "run_times": ["melt and quench on the learned potential PET-MAD-S 1.6 (with VASP's single points, to correct its pressure), 6 runs (98 to 102 atoms): 8,544 to 16,786 s each on 4 vCPUs (AMD EPYC).", "r²SCAN+rVV10 relaxation in VASP, 6 runs (98 to 102 atoms): 322 to 1,959 s each on 16 vCPUs (AMD EPYC, Intel Xeon).", "r²SCAN response to a field in VASP, 4 runs (98 to 102 atoms): 1,384 to 1,868 s each on 16 vCPUs (AMD EPYC).", "r²SCAN+rVV10 force constants in VASP, 4 runs (98 to 102 atoms): 959 to 1,209 s each on 16 vCPUs (AMD EPYC, Intel Xeon).", "r²SCAN+rVV10 elastic constants in VASP, 6 runs (98 to 102 atoms): 1,494 to 3,534 s each on 16 vCPUs (AMD EPYC, Intel Xeon).", "HSE06 levels in VASP, 4 runs (98 to 102 atoms): 138 to 234 s each on 16 vCPUs (AMD EPYC, Intel Xeon).", "r²SCAN optical spectrum in VASP, 4 runs (98 to 102 atoms): 390 to 1,462 s each on 16 vCPUs (AMD EPYC).", "r²SCAN response to a field in VASP (again, by damped steps, as the Born charges had missed their sum rule), 2 runs (99 to 102 atoms): 1,523 to 2,455 s each on 16 vCPUs (AMD EPYC, Intel Xeon)."]}